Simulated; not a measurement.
{"defect": "a vacancy of O", "passivant": "H and OH", "place": "1.8 Å into the amorphous SiO₂ from interface 1, monolayer MoS₂ under amorphous SiO₂", "stack": "amorphous SiO₂ on monolayer MoS₂", "series": ["the passivants of one O vacancy (at O149, a vacancy of O) in a stack of amorphous SiO₂ on monolayer MoS₂, by the passivant"], "model": "The clean cell has 183 atoms and is 12.7 × 11.0 Å in the plane. It repeats 6 Å of monolayer MoS₂ and 16 Å of amorphous SiO₂, with no vacuum. The periodic stack alternates unstrained monolayer MoS₂ with amorphous SiO₂, whose outermost O atoms are 14 Å apart, across van der Waals gaps. The oxide's faces have 2.9 hydroxyl groups per nm². The oxide was melted and quenched alone, between flat walls, on the learned potential NEP89, and then annealed on the learned potential PET-MAD, while a restraint kept the film from polarising along the normal. This one was chosen from 8 that r²SCAN+rVV10 relaxed, by their energies, gaps, built-in fields and odd coordinations. r²SCAN+rVV10 aged it by keeping whichever of 84 local disturbances lowered it, and relaxed its atoms and its period. It is one model of many possible local structures.", "method": "Plane-wave PAW DFT in our DFT code, with waves that fade out about a cutoff of 510 eV and end at 561, the one k-point (¼, ¼, ¼) and 0.01 eV of Gaussian smearing. The meta-GGA r²SCAN and the screened hybrid HSE06 each relaxed all the atoms, at a fixed lattice. In this stack r²SCAN has rVV10 and HSE06 has D3(BJ), and the others have no dispersion. In the model that corrects for periodic images, the sheet has its bulk crystal's permittivities over one layer's spacing, and a further 0.6 Å of vacuum, with smoothed edges, parts it from the insulator on each side. That width was fitted to the far atoms' potentials in 58 charged states of such stacks with glasses, and in five with h-BN. The learned potential PET-MAD, which knows no charge, relaxed 48 starts of the bare defect and 60 with the passivant, and proposed their forms. Rough neutral single points, and then the relaxed states' orbitals, suggested which charges could be stable with the Fermi level between about -1.6 and 3.7 eV on HSE06's scale below. No charge past ±4 was tried, nor past ±2 in a cell that differs from the clean one only by an O atom or an added H. r²SCAN relaxed the likeliest forms, and any that were built by rule, with the charge +2, +1 or 0 when bare and +4, +3 or 0 with the passivant. In each charge that the bare defect or the passivated one held, it also relaxed any new form among the lowest two that another learned potential found from those forms and 32 or more distortions. For the bare and the passivated defect that search had two rounds, whose starts and forms are counted together, repeats included. The second had more and other distortions, and handed up to twice as many forms to r²SCAN. HSE06 relaxed the lowest of them, and further starts. Each charge's lowest state was then solved again with a free spin and a search for lower electronic states. A charge counts only if it stays at the defect, and its periodic images are removed by this study's own solution of Komsa and Pasquarello's model for layered dielectrics. The single points are only of the charges that HSE06 holds. So small a cell can't show a shallow level. A layer's band edges are calculated apart, in the same functional on a k-mesh, and lined up by the potential at its inner atoms. They are the bulk material's, and lack a thin layer's confinement, though a monolayer's are those of the lone sheet. A crystal's have r²SCAN's shift from spin–orbit coupling, which nothing else has, and a glass's lie in the tails of its bands. No energy has vibrations or temperature.", "known_errors": "Against 10 measured activation energies of H₂'s reaction with dangling bonds and of the H's loss, with zero-point terms, HSE06 was 0.35 eV off on average (16% of their size). That missed our marks, but beat predicting no change between like cases. The others' mean misses were: HISS 0.36 eV (17%), r²SCAN 0.39 eV (18%). At the Si and Ge of a channel, its barriers counted from H₂ in the gas were on average 0.33 eV too low (21%), and its energies to free an H atom 0.48 eV too high (18%). Some of the measured barriers count from H₂ dissolved in the oxide, which could move that first error by 0.1 eV (6%) either way. Those are all in Si, SiGe, SiC or SiO₂, and no other material's, passivant's or step's energy was checked. r²SCAN's anharmonic X–H stretches were on average 2.6% from 12 measured ones, some of them on free surfaces. That failed our check, as it did no better between like cases than predicting no change. Against 10 measured levels of dangling bonds at Si and SiC under SiO₂, HSE06 was 0.58 eV off on average (28% of the gap). That failed our check, as it did no better between like cases than predicting no change. On Si its +1/0 levels were on average 0.31 eV too low (28%), and its 0/−1 levels 0.13 eV too high (12%). On SiC those of a C adatom over a second-layer C, which may not be the measured centre, were 2.01 eV too high (62%). Against 46 measured levels of main-group defects in bulk crystals, placed in the middle of such stacks' channels, HSE06 gave a value for 43, and was 0.13 eV off on average (7% of the gap). That missed our marks, but beat predicting no change between like cases. Against 24 measured levels of transition metals placed likewise, HSE06 was 0.18 eV off on average (13% of the gap). That passed our check. Against 9 measured levels in insulators, which are less surely assigned, HSE06 gave a value for 7, and was 0.54 eV off on average (8% of the insulator's calculated gap), mostly too low. That missed our marks, but beat predicting no change between like cases. Against 36 measured valence offsets at insulators, HSE06 was 0.73 eV off on average (36% of their size), mostly too low. That missed our marks, but beat predicting no change between like cases. HSE06's isotropic hyperfine couplings were a median of 22% from 9 measured ones. That missed our marks, but beat predicting no change between like cases. This stack's HSE06 barrier for holes from MoS₂ into amorphous SiO₂, as a mean over its interfaces, is 1.17 eV (30%) under one laboratory's measurement. A 4×4 k-mesh moved r²SCAN's formation energies of seven defects by up to 0.03 eV (about 1%) in a stack on Si that is 12 Å wide, and a Si vacancy's by 0.18 eV (about 5%) in one of 11 Å. The search for forms had one round unless the method says two, and it can miss a lower one, above all in a glass. After one round, a harder search put some charge over 0.1 eV lower in r²SCAN in 18 of 70 random defects, by 0.55 eV on average (19% of those formation energies) and up to 1.3. After two, a third round did so in 8 of 50 others, by 0.47 eV on average (23% of those formation energies) and up to 1.0. A state with fewer than two unpaired electrons had our DFT code's light search for lower electronic states, and its standard one lowered none of 180 such states. In 139 defects, VASP's r²SCAN levels on the same structures differed by 0.02 eV on average (0.8% of the first layer's HSE06 gap). In 73 cases drawn at random, a wider search from another seed found a passivated form over 0.1 eV lower in r²SCAN for 21, by up to 3.44 eV (74% of its binding energy). In 69 cases, VASP's r²SCAN binding energy on the same structures differed by 0.03 eV on average (0.5%).", "notes": ["In each charge the search preferred forms in which each group stays whole. One with other bonds can be lower.", "Bare: In HSE06's charge +2 and +1 the whole sheet has slid along the film, as only so small a cell allows. That is in its energy.", "Bare: The defect may have further levels in its own layer's wider gap, since a charge whose orbital lies in the bands of monolayer MoS₂ can't be kept on it here.", "Bare: At a level outside the gap of monolayer MoS₂, one of the two charges would in time give its carrier to those bands. It stays at the defect here, since this thin cell's gap is wider or its own atoms hold it.", "With the passivant: Other charges were tried only in r²SCAN, which gave none that HSE06 took up. This cell can't show a shallow level.", "With the passivant: The defect may have further levels in its own layer's wider gap, since a charge whose orbital lies in the bands of monolayer MoS₂ can't be kept on it here.", "Bare: In HSE06's charge +2 and +1 the atoms that have moved or rebonded reach nearly or right across the cell, so that form may need its own periodic images. "], "conventions": "Edges, levels and orbitals count from each functional's own valence edge of monolayer MoS₂, where that layer comes nearest to the bare defect. A built-in field makes that edge vary with depth, which moves any energy that changes the charge. A binding energy is what it takes to remove the passivant, and a reaction energy is negative where passivation gives energy off. An energy at an edge or at mid-gap has the Fermi level there in monolayer MoS₂, and each defect in its lowest held charge. Atoms keep their numbers in the clean stack, added ones follow those, and z runs across the layers. Each near atom is at its periodic image nearest the defect, so a bond may cross the cell's edge. An IAO charge is an atom's charge in our DFT code's intrinsic atomic orbitals.", "band_edges_eV": {"HSE06": {"monolayer MoS₂": {"valence": 0.0, "conduction": 2.12}, "amorphous SiO₂": {"valence": -2.71, "conduction": 4.76}}, "HISS": {"monolayer MoS₂": {"valence": 0.0, "conduction": 2.14}, "amorphous SiO₂": {"valence": -3.34, "conduction": 5.21}}, "TASK": {"monolayer MoS₂": {"valence": 0.0, "conduction": 1.76}, "amorphous SiO₂": {"valence": -2.32, "conduction": 6.17}}, "r²SCAN": {"monolayer MoS₂": {"valence": 0.0, "conduction": 1.73}, "amorphous SiO₂": {"valence": -2.07, "conduction": 4.17}}}, "binding_energy_eV": {"against a free H atom and a free OH radical": {"with both in charge 0": {"HSE06": 8.1, "HISS": 8.04, "r²SCAN": 8.26}, "at the valence edge": {"HSE06": 7.07, "HISS": 7.3, "r²SCAN": 7.78}, "at mid-gap": {"HSE06": 8.1, "HISS": 8.04, "r²SCAN": 8.26}, "at the conduction edge": {"HSE06": 8.1, "HISS": 8.04, "r²SCAN": 8.26}}}, "reaction_energy_at_mid-gap_eV": {"exchanging atoms with H₂ molecules and O₂ molecules": {"HSE06": -5.45, "HISS": -5.55, "r²SCAN": -5.47}, "from H₂O": {"HSE06": -2.83, "HISS": -2.79, "r²SCAN": -2.99}}, "effect on the gap of monolayer MoS₂": {"bare, it has a deep level in the gap; with the passivant, it is neutral across the gap": ["HSE06", "HISS", "r²SCAN"]}, "lowest_held_charges_as_the_Fermi_level_rises_through_that_gap": {"bare": {"HSE06": ["+2", "0"], "HISS": ["+2", "0"], "TASK": ["0"], "r²SCAN": ["+2", "0"]}, "passivated": {"HSE06": ["0"], "HISS": ["0"], "r²SCAN": ["0"]}}, "charge_transition_levels_eV": {"bare": {"+2/+1, which are never the lowest together in HSE06": {"TASK": 0.14}, "+2/0": {"HSE06": 0.52, "HISS": 0.37, "TASK": -0.46, "r²SCAN": 0.24}, "+1/0, which are never the lowest together in HSE06": {"HSE06": -0.38, "HISS": -0.43, "TASK": -1.06, "r²SCAN": -0.51}}, "passivated": "No deep level was found."}, "agreement_of_the_functionals": {"spread_of_the_binding_energy_at_mid-gap": "0.22 eV, or 3% of HSE06's binding energy", "all_give_the_reaction_with_the_elements_one_sign": true, "all_give_one_effect_on_the_gap": true}, "bare_at_mid-gap_in_HSE06": [{"charge": "0", "net_spin_moment_mu_B": 0, "atoms": [{"atom": "Si71", "bonds_angstrom": {"O106": 1.618, "O136": 1.647, "O141": 1.662, "Si75": 2.351}, "bond_angles_degrees": [88.2, 101.2, 107.3, 107.8, 109.9, 138.2], "iao_charge": 1.36, "iao_charge_in_the_clean_stack": 1.83}, {"atom": "Si75", "bonds_angstrom": {"O163": 1.615, "O124": 1.634, "O98": 1.657, "Si71": 2.351}, "bond_angles_degrees": [86.6, 104.9, 109.0, 110.0, 112.7, 129.0], "iao_charge": 1.38, "iao_charge_in_the_clean_stack": 1.81}], "distances_across_the_defect_angstrom": {"Si71–Si75": 2.35}, "new_bonds_angstrom": {"Si71–Si75": 2.35}, "largest_move_of_a_host_atom_angstrom": {"within 5 Å": 0.74, "beyond": 0.21}, "localised_orbitals": [{"eV": -1.65, "spin": "both", "filling": 1.0, "share_on_the_near_atoms": 0.7, "largest_shares": {"Si71": 0.17, "Si75": 0.17, "O141": 0.08, "O136": 0.07}}], "included_correction_for_periodic_images_eV": 0.0}], "passivated_in_HSE06": [{"charge": "0", "net_spin_moment_mu_B": 0, "atoms": [{"atom": "H184", "bonds_angstrom": {"Si75": 1.467}, "iao_charge": -0.16}, {"atom": "O185", "bonds_angstrom": {"H186": 0.961, "Si71": 1.614}, "bond_angles_degrees": [117.1], "iao_charge": -0.86}, {"atom": "H186", "bonds_angstrom": {"O185": 0.961}, "iao_charge": 0.41}, {"atom": "Si71", "bonds_angstrom": {"O106": 1.603, "O185": 1.614, "O136": 1.631, "O141": 1.637}, "bond_angles_degrees": [106.4, 109.0, 109.7, 110.4, 110.6, 110.6], "iao_charge": 1.84, "iao_charge_in_the_clean_stack": 1.83}, {"atom": "Si75", "bonds_angstrom": {"H184": 1.467, "O124": 1.624, "O163": 1.627, "O98": 1.636}, "bond_angles_degrees": [105.4, 106.8, 108.8, 111.3, 112.0, 112.2], "iao_charge": 1.53, "iao_charge_in_the_clean_stack": 1.81}], "distances_across_the_defect_angstrom": {"Si71–Si75": 3.9}, "new_bonds_angstrom": {"Si71–O185": 1.61, "Si75–H184": 1.47, "O185–H186": 0.96}, "largest_move_of_a_host_atom_angstrom": {"within 5 Å": 1.33, "beyond": 0.15}, "included_correction_for_periodic_images_eV": 0.0, "near_atoms_angstrom": {"H186": [0.79, -0.15, -0.62], "O185": [1.48, 0.35, -0.18], "O163": [-1.16, -0.49], "Si75": [-1.89, -0.11, 0.53], "O124": [-1.58, 1.37, -0.04], "O98": [-1.13, -0.19, 1.97], "Si71": [1.94, -0.17, 1.28], "O141": [1.12, -1.52, 1.69], "H178": [-1.52, -2.06, -0.58], "Si53": [-0.23, -1.4, 2.58], "O136": [1.6, 0.95, 2.42], "S4": [-0.25, 0.19, -3.21], "Si60": [-1.56, 2.74, 0.83], "O156": [-0.34, 2.7, 1.88], "H184": [-3.32, -0.37, 0.67], "O106": [3.52, -0.47, 1.24], "Si56": [0.92, 2.35, 2.82], "S2": [1.33, -2.55, -3.2], "S10": [2.92, 0.19, -3.21], "O152": [-3.02, 2.84, 1.51], "O148": [-3.28, -1.34, 3.38], "Si49": [-2.63, -2.83, 3.27], "O159": [5.92, 0.56, 1.74]}}], "hydrogen's_vibrations_in_r²SCAN": {"charge": "0", "stretches_with_only_that_bond's_atoms_moving_per_cm": [{"bond": "Si75–H184", "length_angstrom": 1.47, "with_H": {"harmonic": 2289, "anharmonic_fundamental": 2223}, "with_D": {"harmonic": 1647, "anharmonic_fundamental": 1612}}, {"bond": "O185–H186", "length_angstrom": 0.965, "with_H": {"harmonic": 3755, "anharmonic_fundamental": 3571}, "with_D": {"harmonic": 2734, "anharmonic_fundamental": 2636}}]}, "higher_forms_with_the_passivant": {"charge 0": {"r²SCAN": [{"eV_higher": 0.07, "net_spin_moment_mu_B": 0, "new_bonds_angstrom": {"Si71–H184": 1.47, "Si75–O185": 1.62, "O185–H186": 0.96}}]}}, "charges_tried_and_not_held_with_the_passivant": {"r²SCAN": {"+4": "a hole lay in the stack's own filled states, wholly or in part", "+3": "a hole lay in the stack's own filled states, wholly or in part"}}, "run_times": ["r²SCAN relaxation in our DFT code, 20 runs (182 to 183 atoms): 63 to 1,428 s each on 16 vCPUs (AMD EPYC, AMD EPYC 9755, AMD EPYC 9R45, Intel Xeon).", "search of the defect's forms with the learned potential PET-MAD, 4 runs (182 to 185 atoms): 230 to 466 s each on 16 vCPUs (AMD EPYC).", "r²SCAN single point with a search for lower states in our DFT code, 4 runs (182 to 183 atoms): 199 to 427 s each on 16 vCPUs (AMD EPYC, Intel Xeon).", "r²SCAN rough single points on the proposed forms in our DFT code, 10 runs (182 to 185 atoms): 19 to 116 s each on 16 vCPUs (AMD EPYC, AMD EPYC 9755, Intel Xeon, Intel Xeon 6975P-C).", "relaxations with a learned potential, and not DFT, 8 runs (182 to 185 atoms): 8 to 16 s each on one shared H100.", "HSE06 relaxation in our DFT code, 4 runs (182 to 183 atoms): 453 to 2,101 s each on 16 vCPUs (AMD EPYC, AMD EPYC 9755, Intel Xeon).", "HSE06 single point with a search for lower states in our DFT code, 4 runs (182 to 183 atoms): 909 to 1,366 s each on 16 vCPUs (AMD EPYC, Intel Xeon).", "HISS single point with a search for lower states in our DFT code, 4 runs (182 to 183 atoms): 1,029 to 2,107 s each on 16 vCPUs (AMD EPYC, Intel Xeon).", "TASK single point with a search for lower states in our DFT code, 4 runs (182 to 183 atoms): 193 to 707 s each on 16 vCPUs (AMD EPYC, Intel Xeon).", "r²SCAN relaxation in our DFT code, 9 runs (185 atoms): 11 to 23 s each on one H100.", "r²SCAN single point with a search for lower states in our DFT code (185 atoms): 18 s on one H100.", "HSE06 relaxation in our DFT code (185 atoms): 22 s on one H100.", "HSE06 single point with a search for lower states in our DFT code (185 atoms): 38 s on one H100.", "HISS single point with a search for lower states in our DFT code (185 atoms): 58 s on one H100.", "r²SCAN displacements of hydrogen in our DFT code (185 atoms): 557 s on 16 vCPUs (Intel Xeon 6975P-C)."]}